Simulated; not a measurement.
{"formula": "CrNiRuRh", "space_group": "Pmmm", "property": "electric field gradients and quadrupole couplings", "method": {"name": "r²SCAN", "program": "our DFT code", "known_error": "In our tests on 74 crystals, none a known magnet or with a U, 83 quadrupole couplings lay typically 10% from the measured ones, but small ones can be far off, and in four salts with nearly degenerate d orbitals Fe's Mössbauer splittings were mostly 1.6 to 3 times too large."}, "notes": ["The gradients are for atoms at rest. Vzz is the tensor's principal value of largest size. A coupling is the size of eQVzz/h, for the isotope's tabulated quadrupole moment Q (Stone, IAEA, INDC(NDS)-0833, 2021).", "The gradient at Ni is less sure than the known error says. In our repeats of gradients over 0.3 × 10²¹ V/m² that passed our other checks, our DFT code's and VASP's sizes differed by over a quarter at 17 of 48 sites of Ni and 12 of 44 of Ir, against 4% of all others.", "The gradients are those of the magnetic state, whose order, uneven filling of the orbitals or slight distortion can give a site a gradient or an asymmetry that the structure's symmetry forbids. Where it makes a site's atoms differ, the largest is given. An NQR line leaves out the hyperfine field of that order, which would split it.", "The remaining notes are on the crystal's structure and ground state.", "r²SCAN puts the magnetic metals Cr, Fe and Co too low in energy beside many of their compounds, so one that has been made can seem unstable, most of all where that element is among its competing phases.", "r²SCAN can give a metal moments that are too large, or that the real one lacks, and can choose the wrong order."], "caution": "Some of these results are doubtful; see the notes after them.", "values": {"sites": {"Cr": {"Vzz_1e21_V_per_m2": -1.56, "asymmetry": 0.3, "Vzz_axis": "along a", "isotope": "53Cr", "quadrupole_coupling_size_MHz": 5.65, "highest_NQR_line_MHz": 2.86}, "Ni": {"Vzz_1e21_V_per_m2": -2.06, "asymmetry": 0.04, "isotope": "61Ni", "quadrupole_coupling_size_MHz": 8.06, "highest_NQR_line_MHz": 4.03}, "Ru": {"Vzz_1e21_V_per_m2": -3.26, "asymmetry": 0.97, "isotope": "101Ru", "quadrupole_coupling_size_MHz": 36.3, "highest_NQR_line_MHz": 9.65}, "Rh": {"Vzz_1e21_V_per_m2": 2.4, "asymmetry": 0.77}}}, "structure": {"cell": {"a": 3.653, "b": 3.735, "c": 3.78}, "sites": [["Cr", "1a", 0, 0, 0], ["Ni", "1g", 0, 0.5, 0.5], ["Ru", "1f", 0.5, 0.5, 0], ["Rh", "1d", 0.5, 0, 0.5]], "relaxed_in": "r²SCAN", "starting_structure": "a calculated one from the Alexandria database"}, "ground_state": {"method": "r²SCAN", "program": "our DFT code", "energy_above_hull_meV_per_atom": 83, "magnetic_order": "ferrimagnetic"}, "notes_on_the_results": {"notes": ["By Löwdin's projections, Cr's d orbitals hold 4.98 electrons, and dxy + dx²−y² − (dxz + dyz)/2 − dz² is −0.04, with z along the axis of Vzz. These counts move charge from anions to cations, so they compare only between sites with like neighbours, and to about 0.03 electron. A positive imbalance makes Vzz more positive, but uneven p orbitals, which aren't counted, often outweigh it.", "At Ni, Ru and Rh, a coarser mesh of k-points may change the gradient by up to a quarter, or by 0.04 × 10²¹ V/m² where it is small.", "Where the asymmetry is near 1, Vzz's sign and axis say little.", "The remaining notes are on the crystal's structure and ground state.", "The ground state leaves out spin–orbit coupling, which is strong on Ru, and can change or remove the moments, and with them the order and any gap."]}, "run_times": {"this_property": ["Our DFT code, r²SCAN single point with electric field gradients, 2 runs (4 atoms, spin-polarised): 2.1 min (7,260 k-points) and 4.3 min (19,404 k-points) on 16 vCPUs (Intel Xeon).", "Our DFT code, r²SCAN single point (4 atoms, 4,056 k-points, spin-polarised): 29 s on 16 vCPUs (AMD EPYC).", "Together these used 1.9 vCPU-hours."]}}